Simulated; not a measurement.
{"formula": "TiNiPtZn", "space_group": "I-4m2", "property": "relaxed structure and formation energy", "method": {"name": "r²SCAN", "program": "dft", "known_error": "On alloys and other crystals with few anions or none in our tests, it missed measured formation enthalpies by 0.05 eV per atom and volumes by 1.5% on average. Its competing phases and elements may have used any of our builds. Put on one zero, their energies agreed within 0.13 meV per atom in nine of ten, but about one magnetic run in fifty ended in another state."}, "notes": ["A learned potential took the relaxation's first steps, and DFT finished it. No distortion of lower symmetry was looked for, except any that an order of spins or orbitals brings, so the crystal may be unstable against one.", "The hull is built from a list of measured and predicted phases of these elements, in the same method. Most of those were relaxed by a learned potential and then loosely by DFT, which in a few left the potential's cell as it was.", "In our tests the cohesive energies of 22 transition metals missed by 0.4 eV per atom on average, and a compound carries its elements' errors in proportion.", "The states at the Fermi level are averaged over about 0.1 eV.", "The formation energy is relative to ω-Ti (lower in r²SCAN than its usual form), ferromagnetic fcc Ni, fcc Pt and hcp Zn.", "Our list of phases has no other structure of this formula, so none was compared."], "values": {"formation_energy_eV_per_atom": -0.674, "energy_above_hull_meV_per_atom": 0, "cohesive_energy_eV_per_atom": 4.8, "band_gap_eV": 0.0, "states_at_fermi_level_per_eV_per_atom": 0.24, "unenhanced_sommerfeld_coefficient_mJ_per_K2_per_mol_of_atoms": 0.57, "density_g_per_cm3": 11.27, "volume_Å3_per_atom": 13.52, "magnetic_order": "none", "formation_energy_with_spin_orbit_eV_per_atom": -0.668, "band_gap_with_spin_orbit_eV": 0.0, "states_at_fermi_level_with_spin_orbit_per_eV_per_atom": null, "dimensions_of_bonding": 3, "is_polar": false, "nearest_neighbours_Å": {"Ni–Zn": 2.65, "Ti–Ni": 2.65, "Ti–Pt": 2.65}, "neighbours": {"Ti": "4 Ni at 2.65 Å, 4 Pt at 2.65 Å and 4 Zn at 2.72 Å [cuboctahedron]", "Ni": "4 Ti at 2.65 Å, 4 Zn at 2.65 Å and 4 Pt at 2.72 Å [cuboctahedron]", "Pt": "4 Ti at 2.65 Å, 4 Zn at 2.65 Å and 4 Ni at 2.72 Å [cuboctahedron]", "Zn": "4 Ni at 2.65 Å, 4 Pt at 2.65 Å and 4 Ti at 2.72 Å [cuboctahedron]"}, "shortest_distances_of_other_pairs_Å": {"Ti–Ti": 3.85, "Ni–Ni": 3.85, "Pt–Pt": 3.85, "Zn–Zn": 3.85}, "lowest_mixture_of_other_formulas": [{"formula": "TiPtZn", "space_group": "Cmcm", "share_of_atoms": 0.375, "formation_energy_eV_per_atom": -0.786, "structure_is_by_analogy": true}, {"formula": "TiNi3", "space_group": "P6_3/mmc", "share_of_atoms": 0.25, "formation_energy_eV_per_atom": -0.465, "structure_is_from": "the Materials Project"}, {"formula": "TiPt2Zn", "space_group": "I4/mmm", "share_of_atoms": 0.25, "formation_energy_eV_per_atom": -0.906, "structure_is_from": "our own calculations"}, {"formula": "NiZn", "space_group": "P4/mmm", "share_of_atoms": 0.125, "formation_energy_eV_per_atom": -0.254, "structure_is_from": "the Materials Project"}], "energy_above_that_mixture_meV_per_atom": -4}, "structure": {"cell": {"a": 3.85, "c": 7.294}, "sites": [["Ti", "2a", 0, 0, 0], ["Ni", "2c", 0, 0.5, 0.25], ["Pt", "2d", 0, 0.5, 0.75], ["Zn", "2b", 0, 0, 0.5]], "relaxed_in": "r²SCAN", "before_relaxation": {"source": "a calculated one from the Alexandria database", "space_group": "I-4m2", "cell": {"a": 3.89, "c": 7.357}, "sites": [["Ti", "2a", 0, 0, 0], ["Ni", "2c", 0, 0.5, 0.25], ["Pt", "2d", 0, 0.5, 0.75], ["Zn", "2b", 0, 0, 0.5]]}}, "notes_on_the_results": {"notes": ["The values with spin–orbit coupling rest on a further run, with no atom moved. All the others leave it out. The states vary steeply with energy near the Fermi level, so their average can be far from the density at that level itself.", "The relaxed crystal is itself among the listed phases, one from Alexandria.", "No lower state came from starting with parallel or opposed spins.", "Its electrons could fill whole bands, but these overlap the next by at least 0.81 eV."]}, "run_times": {"relaxation_and_ground_state": ["The learned potential PET-OMat, first guess at the structure, which DFT may not use (4 atoms): 8 s on 4 vCPUs (Intel Xeon).", "r²SCAN single point, 8 runs: from 7 s (4 atoms, 600 k-points, light settings) to 38 s (8 atoms, 300 k-points, spin-polarised, light settings) on 4 vCPUs, summing to 2.4 min.", "r²SCAN relaxation (4 atoms, 800 k-points, 5 steps): 14 s on 4 vCPUs (AMD EPYC).", "r²SCAN relaxation (4 atoms, 3,888 k-points, 4 steps): 11 s on 16 vCPUs (AMD EPYC).", "r²SCAN single point with band energies (4 atoms, 800 k-points, bands at 336 k-points): 22 s on 4 vCPUs (Intel Xeon).", "r²SCAN single point with density of states (4 atoms, 15×15×15 k-mesh): 30 s on 4 vCPUs (Intel Xeon).", "r²SCAN+SOC single point with density of states (4 atoms, 15×15×15 k-mesh): 18 s on 16 vCPUs (AMD EPYC).", "Together these used 22 vCPU-minutes."]}}